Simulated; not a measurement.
{"formula": "Ca4TiSn3Si4O20", "space_group": "P-1", "property": "spin–orbit splittings at the band edges", "method": {"name": "r²SCAN with spin–orbit coupling", "program": "dft", "known_error": "In our tests on 11 semiconductors with no atom heavier than tellurium, r²SCAN's split-off energies were typically 5% under the measured ones (in Carrier and Wei, arXiv:cond-mat/0403409), while its gaps are usually too narrow, and its spin splittings have had only one test against measurement (Sakano et al., arXiv:1205.3005)."}, "notes": ["The bands, and so the gap, were made self-consistent with spin–orbit coupling, with no atom moved.", "The crystal has an inversion, which with time reversal keeps every level twofold, so no band's spins are split.", "But for a few atoms, the crystal's cell is nearly 2 copies of a smaller one. The smaller cell's bands and phonon branches are folded into this one's zone, so a gap may be direct, or a state or mode lie at Γ, only by that folding.", "Coordinates of k are in the reciprocal axes of the conventional cell.", "The remaining notes are on the crystal's structure and ground state.", "In a wide-gap oxide of Ti, V, Nb, Ta, Mo or W, the gap in r²SCAN is typically 0 to 15% below the measured edge of absorption, by our tests."], "structure": {"cell": {"a": 6.658, "b": 7.944, "c": 7.902, "alpha": 67.85, "beta": 86.32, "gamma": 86.91}, "sites": [["Ca", "2i", 0.1036, 0.5569, 0.223], ["Ca", "2i", 0.373, 0.9601, 0.2853], ["Ti", "1a", 0, 0, 0], ["Sn", "1h", 0.5, 0.5, 0.5], ["Sn", "2i", 0.2491, 0.7506, 0.7521], ["Si", "2i", 0.1252, 0.1924, 0.5571], ["Si", "2i", 0.3745, 0.3048, 0.9438], ["O", "2i", 0.03, 0.2343, 0.3591], ["O", "2i", 0.0423, 0.8577, 0.2705], ["O", "2i", 0.1196, 0.8013, 0.9593], ["O", "2i", 0.2071, 0.473, 0.9015], ["O", "2i", 0.2135, 0.3899, 0.5326], ["O", "2i", 0.2704, 0.1128, 0.9724], ["O", "2i", 0.2952, 0.0277, 0.5956], ["O", "2i", 0.3768, 0.7119, 0.5386], ["O", "2i", 0.4508, 0.6505, 0.2225], ["O", "2i", 0.472, 0.264, 0.14]], "relaxed_in": "r²SCAN", "starting_structure": "a calculated one from the Materials Project"}, "values": {"r²SCAN_gap_without_the_coupling_eV": 3.77, "r²SCAN_gap_with_the_coupling_eV": 3.77, "valence_top_at": "zone-boundary point k = (0.5, 0, 0.5)", "conduction_bottom_at": "zone-boundary point k = (0.5, 0, 0.5)", "valence_spin_splitting_meV": 0, "valence_spin_splitting_coefficient_α_eV_Å": 0, "conduction_spin_splitting_meV": 0, "conduction_spin_splitting_coefficient_α_eV_Å": 0}, "ground_state": {"method": "r²SCAN", "program": "dft", "energy_above_hull_meV_per_atom": 1, "magnetic_order": "none"}, "notes_on_the_results": {"notes": ["Without the coupling, neither edge is a threefold level that lies clear of the other bands, so no split-off energy is given."]}, "run_times": {"this_property": ["r²SCAN+SOC single point with band energies (32 atoms, 24 k-points, with a search for the band edges over many further k-points): 31 s on 16 vCPUs (AMD EPYC)."]}}